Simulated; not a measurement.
{"film": "amorphous In–Ga–Zn oxide (In:Ga:Zn = 3:1:2)", "defect": "one H in an oxygen vacancy", "method": "Plane-wave PAW DFT in VASP 6.6.1, with the potentials In_d, Ga_d_GW, Zn, O and H, at 450 eV, in a periodic amorphous cell of about 72 metal atoms, made self-consistent at the one k-point (¼, ¼, ¼). Each run begins with a rough one in PBEsol, which in a charged cell gives a BRMIX warning, as it starts from neutral atoms. Every run is a single point at a structure that r²SCAN relaxed in our DFT code, in a cell that a learned potential had quenched. A defect's structure is a minimum from a search about one site. It needn't be the lowest there, nor its charge the stable one. The cell has one defect for about 100 O, and a uniform background cancels any charge. Its O are matched to the perfect film's by the least movement, which also names any vacant site, and a distance from the defect is from the nearest of that site and its H. r²SCAN and LAK are meta-GGAs, and HSE06 is a screened hybrid. A quadrupole coupling, as NMR sees it, is C_Q = eQV_zz/h, where V_zz is the largest principal value in size of the electric field gradient at the nucleus, with the atoms at rest and no spin. η is that tensor's asymmetry, from 0 to 1, and near 1 the sign of C_Q means little. Q is 2.85783 for ²H, −25.58 for ¹⁷O, 772 for ¹¹⁵In, 107 for ⁷¹Ga and 122 for ⁶⁷Zn, in mb (Pyykkö, Mol. Phys. 116, 1328, 2018), the last good to 8%. The cores are frozen, so their polarisation is left out. The atoms described are any H, any hydroxyl's O, the nearest metal to any H on metal and, where electrons are trapped, the nearby metal or pair of metals whose spheres gain most s electrons in r²SCAN. Beside an H, those must also match the metals that hold the electrons in our DFT code. If that leaves no O or no metal, the most changed one is added, which is that within 4 Å whose 1s level the defect moves most, up or down. In, Ga and Zn count as bonded to O within 2.65, 2.35 and 2.5 Å, and to H within 2.45, 2.2 and 2.25, and H to O within 1.3.", "film's_making": "The film is modelled by 7 cubic, periodic and stoichiometric cells of 168 atoms, with no surface and no hydrogen of their own. A learned potential cooled each from a melt, at 10 K/ps from 1,900 to 700 K, at no pressure. 1 more of this film's cells was dropped for beginning to crystallise. r²SCAN relaxed the cells to zero pressure, though a cube keeps a shear stress of about 1 GPa, and aged them: it put a vacancy (neutral, and +2) or a proton at each O, or a hydride beside each metal atom, relaxed, undid that and relaxed again, and kept any form that was over 0.04 eV lower with no O–O or metal–metal bond. A wider search can still find lower ones. A sputtered or ALD film isn't made so, and its structure may differ.", "known_errors": "Against PySCF's r²SCAN with all electrons in 11 small molecules, the gradients at In, Ga and Zn were on average 10 to 12% too small with the usual potentials, and 2 to 4% with semicore ones, which free the next s and p shells. With either they were about 4% too small at O, and 3% too large at H. In four cells of amorphous InGaZnO₄, semicore potentials raised In's by 10%, Ga's by 9% and Zn's by 4%. No value here is corrected for that. In five defects' cells with the usual potentials, a cutoff of 600 eV or four k-points moved an element's in r²SCAN by under 1% on average. No larger cell was tried, and no second code has repeated a film.", "lab_check": "Against seven measured couplings of Zn, Ga and O in crystalline oxides and hydroxides, r²SCAN's median miss was 20%, which misses our bar of 15%, LAK's 20% and HSE06's 18%. r²SCAN's were 20 to 26% too small at three Ga, 43% at the one Zn, and up to 17% too large at three O. With semicore potentials, which we tried afterwards, its median miss was 18%. We found none at In or H, or in a film.", "series": "Quadrupole couplings: single H atoms in oxygen vacancies in amorphous In–Ga–Zn oxide (In:Ga:Zn = 3:1:2)", "cell": {"name": "cell 7, site 103", "atoms_with_no_defect": "In36 Ga12 Zn24 O96", "side_Å": 12.89, "film's_density_g/cm³": 6.19}, "charge": "+1", "hydrogen_is": "H on metal", "metals_about_the_vacant_site_in_the_perfect_film": "In4", "atoms_within_4_Å_of_the_defect_or_described_below,_by_their_numbers_in_this_cell,_xyz_in_Å": "the vacant site: -0.10 -0.25 -0.01; H 167: 0.00 0.00 0.00; In 27: -0.58 1.00 -1.57; In 24: 1.25 0.46 1.67; In 29: 1.50 -1.74 -0.79; In 10: -2.10 -1.78 -0.34; O 87: 0.66 -0.71 -2.41; O 96: 1.56 -1.75 1.33; O 143: -1.89 1.99 -0.22; O 73: 2.43 1.31 0.11; O 139: -0.60 -0.01 2.74; O 80: -0.43 -2.97 -0.76; O 115: -2.04 -0.70 -2.19; O 78: -1.65 -2.44 1.67; O 112: 0.47 2.47 2.08; O 81: 0.38 3.06 -1.28; Ga 46: -1.14 2.92 1.18; O 99: -3.40 -0.35 0.63; Zn 60: -0.31 -1.93 3.21; Zn 50: 2.25 2.57 -1.41; O 133: 3.61 -1.02 -0.65; Ga 45: -3.61 1.39 -0.06; In 17: -0.79 -1.94 -3.48; O 164: -0.41 1.70 -3.53", "nuclei": [{"nucleus": "²H of atom 167", "is": "an H on metal", "neighbours_(and_how_many_O_each_metal_has)": "In at 1.95 Å (5 O), In at 2.14 Å (5 O), In at 2.43 Å (5 O); nearest O at 2.59 and 2.69 Å", "C_Q_MHz": {"r²SCAN": 0.034, "LAK": 0.035, "HSE06": 0.035}, "η": {"r²SCAN": 0.32, "LAK": 0.33, "HSE06": 0.32}}, {"nucleus": "¹⁷O of atom 87", "is": "the most changed O within 4 Å", "neighbours_(and_how_many_O_each_metal_has)": "Zn at 1.97 Å (5 O), In at 2.10 Å (5 O), In at 2.18 Å (5 O), In at 2.27 Å (5 O)", "from_the_defect_Å": 2.55, "in_the_perfect_film": "Zn at 1.93 Å (5 O), In at 2.12 Å (5 O), In at 2.14 Å (6 O), In at 2.36 Å (6 O)", "moved_from_there_Å": 0.15, "in_the_perfect_film_in_r²SCAN": {"C_Q_MHz": 3.33, "η": 0.56}, "C_Q_MHz": {"r²SCAN": 3.21, "LAK": 3.08, "HSE06": 3.32}, "η": {"r²SCAN": 0.9, "LAK": 0.89, "HSE06": 0.91}}, {"nucleus": "¹¹⁵In of atom 27", "is": "the nearest metal to an H on metal", "neighbours": "O at 2.08, 2.13, 2.27, 2.29 and 2.32 Å; H at 1.95 Å; nearest metal Zn at 3.18 Å", "from_the_defect_Å": 1.95, "in_the_perfect_film": "O at 2.08, 2.10, 2.16, 2.31, 2.33 and 2.36 Å; nearest metal Zn at 3.19 Å", "moved_from_there_Å": 0.05, "in_the_perfect_film_in_r²SCAN": {"C_Q_MHz": -282, "η": 0.95}, "C_Q_MHz": {"r²SCAN": 256, "LAK": 254, "HSE06": 267}, "η": {"r²SCAN": 0.7, "LAK": 0.7, "HSE06": 0.69}}], "other_atoms_within_4_Å": {"columns": "the atom (and its neighbours), its distance from the defect in Å, C_Q in MHz in the perfect film in r²SCAN, the same here in r²SCAN, LAK and HSE06, and η here in r²SCAN", "rows": ["In 24 (5 O and 1 H, was 6 O) 2.14 -69 -97 -96 -103 0.60", "In 29 (5 O and 1 H, was 6 O) 2.31 233 -168 -168 -177 0.71", "In 10 (5 O, was 6 O) 2.54 158 233 233 243 0.30", "O 96 (In2Ga) 2.61 4.79 5.42 5.05 5.63 0.52", "O 143 (InGa2) 2.75 5.41 5.59 5.18 5.82 0.22", "O 73 (InGaZn) 2.77 5.21 5.39 5.02 5.61 0.45", "O 139 (In3Zn) 2.81 4.30 3.82 3.60 4.04 0.51", "O 80 (In4) 2.83 -1.79 -1.74 -1.62 -1.83 0.75", "O 115 (In3Zn) 2.95 2.68 2.80 2.66 2.91 0.95", "O 78 (In3Zn) 3.17 -1.59 -1.94 -1.84 -2.02 0.61", "O 112 (In2GaZn) 3.26 2.98 3.02 2.91 3.07 0.52", "O 81 (In3Zn) 3.34 -1.80 -1.84 -1.77 -1.93 0.35", "Ga 46 (4 O) 3.35 18.8 18.5 18.5 19.1 0.52", "O 99 (In2GaZn) 3.37 2.39 2.40 2.23 2.56 0.49", "Zn 60 (5 O) 3.64 25.5 21.1 21.7 21.3 0.60", "Zn 50 (4 O) 3.69 17.0 16.8 17.1 17.4 0.98", "O 133 (In2Ga2) 3.81 3.67 3.76 3.54 3.88 0.50", "Ga 45 (4 O) 3.87 11.4 12.2 12.2 12.8 0.44", "In 17 (5 O) 3.91 172 -178 -176 -188 0.69", "O 164 (In3Zn) 3.93 -3.24 -3.17 -2.96 -3.37 0.88"]}, "run_times": ["r²SCAN ground state, with core levels and field gradients, in VASP, 2 runs (168 atoms): 721 to 839 s each on 16 vCPUs (AMD EPYC).", "LAK ground state, with core levels and field gradients, in VASP (168 atoms): 1,009 s on 16 vCPUs (AMD EPYC).", "HSE06 ground state, with core levels and field gradients, in VASP (168 atoms): 4,173 s on 16 vCPUs (Intel Xeon)."]}